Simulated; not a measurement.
{"formula": "NbC", "space_group": "P6_3/mmc", "property": "plasma frequency and Fermi velocity", "method": {"name": "r²SCAN", "program": "The DFT code and BoltzTraP2 26.3.1", "known_error": "In our tests on 28 metals, its plasma frequencies missed the measured ones by 13% in the median and were mostly too high, most of all in the magnets Fe and FeSn, at 1.7 and 2.6 times the measured."}, "notes": ["The sums over the Fermi surface are at 300 K, without spin–orbit coupling. The plasma frequency is Drude's, unscreened. All electrons are taken to have one mean free path λ, which isn't calculated. Correlations that make electrons heavier are left out."], "caution": "Some of these results are doubtful; see the notes after them.", "structure": {"cell": {"a": 3.152, "c": 15.662}, "sites": [["Nb", "2b", 0, 0, 0.25], ["Nb", "4f", "1/3", "2/3", 0.0838], ["C", "2a", 0, 0, 0], ["C", "4f", "1/3", "2/3", 0.6646]], "relaxed_in": "r²SCAN", "starting_structure": "a calculated one from the Open Quantum Materials Database"}, "values": {"plasma_frequency_eV": 3.94, "rms_fermi_velocity_1e5_m_per_s": 4.21, "resistivity_times_mean_free_path_1e-16_ohm_m2": 14.1, "lowest_plasma_frequency_eV": 3.66, "highest_plasma_frequency_eV": 4.45, "resistivity_times_mean_free_path_along_best_axis_1e-16_ohm_m2": 11.5, "resistivity_times_mean_free_path_along_worst_axis_1e-16_ohm_m2": 16.0}, "ground_state": {"method": "r²SCAN", "program": "dft", "energy_above_hull_meV_per_atom": 22, "magnetic_order": "none"}, "notes_on_the_results": {"notes": ["The plasma frequency is 3.66 eV in the ab plane and 4.45 along c, with a root mean square of 3.94. On their own k-mesh, these sums have 0.38 states per eV and atom at the Fermi level.", "The resistivity times λ is 16.0 × 10⁻¹⁶ Ω m² in the ab plane and 11.5 along c, with a harmonic mean of 14.1.", "These figures aren't quite converged: between the two densest k-meshes that were used, the lowest, the middle and the highest plasma frequency differ by 0.00, 0.00 and 0.47 eV, and their root mean square by 4%.", "A check of the slopes at some points suggests that the interpolation makes the plasma frequency about 5% too high.", "The remaining notes are on the crystal's structure and ground state.", "Another structure of this formula, a measured one (COD 9008682) in space group Fm-3m, lies 17 meV per atom below the crystal."]}, "run_times": {"this_property": ["r²SCAN single point with band energies (12 atoms, 441 k-points, bands at 54 k-points): 11 s on 4 vCPUs (AMD EPYC).", "r²SCAN single point with band energies, 26 runs (12 atoms, 441 k-points): from 9 s (bands at 320 k-points) to 43 s (bands at 1,442 k-points) on 16 vCPUs, summing to 9.9 min.", "BoltzTraP2, band interpolation and Boltzmann transport, 5 runs (12 atoms, 10 bands): from 7 s (54 irreducible k-points) to 63 s (2,170 irreducible k-points) on 4 vCPUs (AMD EPYC), summing to 1.7 min.", "BoltzTraP2, band interpolation and Boltzmann transport, 2 runs (12 atoms, 10 bands): 3.4 min (5,544 irreducible k-points) and 32 min (15,860 irreducible k-points) on 32 vCPUs.", "Together these used 22 vCPU-hours."]}}